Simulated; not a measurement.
{"formula": "PbCl2", "space_group": "Pnma", "property": "barrier to an ion's migration", "of": {"ion": "Cl", "charge": -1, "mechanism": "vacancy", "path": "the easiest"}, "method": {"name": "r²SCAN+rVV10 in a supercell, on paths from nudged elastic bands in the learned potential PET-MAD", "program": "The DFT code, with UPET 0.3.1 and ASE 3.30 for the paths", "known_error": "For halide vacancies in seven simple salts in our tests, plain r²SCAN missed measured barriers by about 0.15 eV on average, and made the fluorides' too low."}, "notes": ["The barrier is the least energy, above the lowest form of one isolated vacancy, at which the hops that were found join into an endless path. The energy to make the vacancy, its binding to other defects, and zero-point motion are left out.", "The supercell has 48 atoms and repeats every 11.8 Å, with the crystal's lattice held. The vacancy is made by removing Cl⁻, against a uniform background charge, so no polaron goes with it.", "The potential's own figures, the neighbours at the saddle and the size corrections come from structures that the learned potential PET-MAD relaxed and DFT didn't. The potential was trained on r²SCAN, and has no notion of charge.", "Each energy has its own size correction, for the strain between the defect and its periodic copies, which the potential finds in a cell of 288 atoms.", "An element's sites are numbered in the order in which the structure lists them.", "The search follows a limited number of forms and hops, and can miss a lower path.", "Fixed settings of the search for hops, unless a run says otherwise: BFGS relaxes the defect's forms to 0.015 eV/Å or for 150 steps, whichever comes first. Each hop is first relaxed halfway along, in up to 5 of the roomiest ways past the atoms in between. Only hops that may bear on a barrier, and a few more, get a band, by one of those ways. Another way gets one only if its middle lies below that band's top, so a lower way can be missed. A band starts with 5 to 9 images between its ends, and has springs of 1 eV/Å² and the improved tangent. FIRE moves it to 0.3 eV/Å or for 25 steps, and then, with its top image climbing and looser limits for the others, to 0.04 eV/Å or for 80 steps. A band that passes a resting place is split there. A top image that hasn't settled is then moved on its own, by BFGS. A hop is given up if its ends relax to other places, if over 0.12 eV/Å is left on its top image, or if an atom jumps over 2.2 Å between images. In a larger cell BFGS relaxes each form and saddle to 0.01 eV/Å or for 110 steps, with a saddle kept from moving along its unstable mode, or along its band if none is found. It counts as lost there if its fastest atom's distance to one of its 4 nearest neighbours changes by over 0.3 Å. Any band still running 120 minutes into the search is stopped, and so is any relaxation at 180 minutes.", "Fixed settings of the denser bands in PET-MAD: up to 12 hops that still have no saddle, and may decide the easiest path or the barrier that was asked for, get such bands from two starts, and keep the lower. Those have 7 to 35 images between their ends, whatever number the run has set, and springs of 5 eV/Å². FIRE moves them whole for up to 250 steps, and only then do their top images climb, by BFGS. They are given up 220 minutes into the search, and in this potential the search's other two limits on time are 180 minutes longer than usual.", "Fixed settings of DFT's correction of a hop: it takes up to 10 quasi-Newton steps, which start from the potential's force constants and move no atom over 0.2 Å. They end once the next is predicted to change the energy by under 0.02 eV, or 0.06 after the last that is allowed, and that change is added. A saddle whose first forces reach 0.15 eV/Å (rms) is also tested by a step off it, if any step is left.", "The values leave out spin–orbit coupling.", "The remaining notes are on the crystal's structure and ground state.", "Without spin–orbit coupling, the gap in r²SCAN+rVV10 of a halide of Tl or Pb is typically about 10% too narrow.", "With spin–orbit coupling a gap in r²SCAN+rVV10 is usually too narrow, so it needn't be nearer the real one than the gap without."], "caution": "Some of these results are doubtful; see the notes after them.", "structure": {"cell": {"a": 7.564, "b": 4.52, "c": 9.05}, "sites": [["Pb", "4c", 0.2382, 0.25, 0.0966], ["Cl", "4c", 0.0207, 0.25, 0.8382], ["Cl", "4c", 0.1422, 0.25, 0.4247]], "relaxed_in": "r²SCAN+rVV10", "starting_structure": "a measured one from the Crystallography Open Database"}, "values": {"barrier_eV": 0.25, "path_crosses_the_crystal": "along b", "hops_calculated_in_DFT": [{"between": "Cl2 and Cl1", "length_Å": 3.5, "saddle_above_the_lowest_form_eV": 0.25}], "energy_above_the_lowest_form_eV": {"Cl2": 0.0, "Cl1": 0.16}, "neighbours_of_the_moving_ion": {"at_the_limiting_saddle": "2 Pb at 2.81 to 2.97 Å, 1 more Pb at 3.32 Å and 5 Cl at 3.36 to 3.94 Å", "nearest_other_atom_there": "Pb at 3.43 Å", "nearest_Pb_there_had_they_not_moved": "2.43 to 2.87 Å", "nearest_Pb_when_it_is_on_its_lattice_site": "3 at 2.86 to 3.05 Å"}, "size_correction_in_the_barrier_eV": 0.03, "by_the_learned_potential_alone": {"barrier_eV": 0.3, "energies_along_the_limiting_hop_without_size_correction_eV": [0.0, 0.07, 0.17, 0.25, 0.27, 0.21, 0.15], "limiting_hop_bows_by_Å": 0.4}}, "ground_state": {"method": "r²SCAN+rVV10", "program": "dft", "energy_above_hull_meV_per_atom": 0, "magnetic_order": "none"}, "notes_on_the_results": {"notes": ["As the potential relaxes it, without DFT, the vacancy is lowest at Cl2. It is 0.17 eV higher at Cl1.", "For the lowest vacancy, the limiting saddle and the other form, DFT's energy is that of a structure which the potential relaxed and DFT didn't, since DFT's forces on it were already small.", "On the potential's vacancy and saddle, r²SCAN+rVV10 found forces of 0.03 eV/Å (rms), for which the change from relaxing, under 0.02 eV, was only estimated.", "Of 10 candidate hops, the potential has a finished band for 7. With no correction for the cell's size, it has the limiting hop's top at 0.27 eV. The lowest hops that this calculation left to the potential are one from Cl2 to Cl1, of 3.58 Å in the ac plane, with its top at 0.29 eV; one from Cl2 to Cl1, of 3.51 Å, at 0.36 eV; one from Cl2 to Cl1, of 3.85 Å in the ac plane, at 0.81 eV. Those with no finished band include one from Cl2 to Cl2, of 3.40 Å, whose roughly relaxed middle lies at 0.45 eV.", "By the potential alone, on structures that it relaxed and with its size corrections, joining hops into one network in the ab plane takes 0.07 eV more than its own easiest path.", "Joining hops into one network in all three directions takes 0.31 eV without a size correction, by a calculation that rests partly on structures which only the potential relaxed.", "To the potential this lattice is squeezed, with a mean pressure of 1.2 GPa, which can shift its own values.", "In the supercell the potential has 0.27 eV for the saddle that limits its own easiest path, and on the same structures, with no atom moved, a second potential, PET-OMat, has 0.24 eV."]}, "run_times": {"this_property": ["The learned potential PET-MAD, relaxations and nudged elastic bands for a vacancy's hops, then single points of the smaller cell in PET-OMat (47 atoms, at least 7 paths, minima and saddles relaxed again with 287 atoms): 3.4 min on 16 vCPUs (AMD EPYC).", "The learned potential PET-MAD, finite-difference Hessian to precondition DFT's steps, 3 runs (47 atoms): 25 to 28 s each on 4 vCPUs (AMD EPYC), summing to 80 s.", "r²SCAN+rVV10 single point, 3 runs (47 atoms, 1 k-point, charged cell): 8 to 10 s each on 4 vCPUs (AMD EPYC), summing to 27 s.", "Together these used 61 vCPU-minutes."]}}